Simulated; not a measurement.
{"formula": "NaV2SbO8", "space_group": "C2/m", "property": "refractive index and optical absorption", "method": {"name": "r²SCAN by independent particles, moved to HSE06's gap, without excitons, local fields, phonons or spin–orbit coupling", "program": "dft", "known_error": "In our tests on 54 crystals with direct gaps over 1.2 eV, it missed the refractive index measured below the gap by 3% on average, while Abbe numbers were about a quarter too high, and absorption near the edge was often only half the measured."}, "notes": ["If p, d or f levels of Sb form a band edge, spin–orbit coupling mixes them, which can brighten a weak or forbidden transition, though not one that parity forbids, and can shrink the spread between polarisations.", "The onsets share the error of HSE06's gap. In our tests on 35 oxides of early transition metals to which it gave over 4 eV, HSE06's gap was always wider than the measured one, mostly an edge of absorption, by 1.0 eV on average.", "Coordinates of k are in the reciprocal axes of the conventional cell.", "The remaining notes are on the crystal's structure and ground state.", "In a chromate or an alkali metal's vanadate, the gap in r²SCAN can be too wide, as four were by 15 to 23% in our tests."], "structure": {"cell": {"a": 8.608, "b": 5.671, "c": 6.893, "beta": 90.65}, "sites": [["Na", "2a", 0, 0, 0], ["V", "4i", 0.3602, 0, 0.2736], ["Sb", "2c", 0, 0, 0.5], ["O", "4i", 0.226, 0, 0.4564], ["O", "4i", 0.2772, 0, 0.0648], ["O", "8j", 0.026, 0.2397, 0.7056]], "relaxed_in": "r²SCAN", "starting_structure": "a guess, made by putting other elements into another crystal's structure, and relaxing or resizing it with learned potentials"}, "values": {"refractive_index_at_long_wavelengths": 1.91, "electronic_permittivity": 3.63, "refractive_index_at_589_nm": 1.95, "refractive_index_at_589_nm_by_polarisation": {"at 18° from a": 1.91, "along b": 1.92, "at 18° from c": 2.03}, "birefringence_at_long_wavelengths": 0.12, "birefringence_at_589_nm": 0.127, "abbe_number": 27, "onset_of_direct_absorption_at_1_per_μm_eV": 4.55, "onset_above_band_gap_eV": 0.31, "onset_of_direct_absorption_at_10_per_μm_eV": 5.04, "direct_absorption_at_589_nm_per_μm": 0, "efficiency_of_an_ideal_solar_cell_0.5_μm_thick_by_direct_absorption_percent": 0.0}, "ground_state": {"method": "r²SCAN", "program": "dft", "energy_above_hull_meV_per_atom": 0, "magnetic_order": "none"}, "notes_on_the_results": {"notes": ["Every transition is moved up by 1.20 eV, which makes the least direct gap 4.54 eV, as in HSE06. The band gap in HSE06 is 4.24 eV, and without phonons nothing is absorbed between the two.", "The transition across r²SCAN's least direct gap, at a point near k = (1, 0.24, 0), is weak: its Kane energy 2|p|²/m is 0.23 eV, as a mean over polarisations. The first transition at that point whose mean Kane energy is 1 eV or more lies 2.53 eV higher.", "Some polarisation reaches 1 per μm at 4.54 eV, and at 4.94 eV all of them do, a spread of 0.40 eV. The first polarisation lies at 35° from c and the last along b, 90° apart.", "Up to 12 eV, the mean ε₂, smoothed by 0.1 eV, has peaks of 5.0 at 6.0 eV, 4.9 at 7.3 eV, 5.4 at 9.3 eV and 1.7 at 11.8 eV."]}, "run_times": {"this_property": ["HSE06 single point with band energies (12 atoms, 36 k-points, bands at 5 k-points): 16 s on 16 vCPUs (Intel Xeon).", "r²SCAN single point with independent-particle optics (12 atoms, 100 k-points, 50-point k-mesh for the optics, 96 bands, k·p interpolation between the k-points): 94 s on 4 vCPUs (Intel Xeon).", "r²SCAN single point with independent-particle optics (12 atoms, 100 k-points, 1 k-point for the optics, 30 empty bands): 28 s on 4 vCPUs (Intel Xeon).", "Together these used 12 vCPU-minutes."]}}